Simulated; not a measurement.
{"material": "amorphous Zr₀.₆La₀.₄O₁.₈ on Si₃Ge", "family": "amorphous insulators on silicon, germanium and other cubic channels", "design": {"channel": "Si3Ge", "host": "Zr", "guest": "La", "share": 0.4, "nitrogen": 0}, "what": "one periodic stack of amorphous Zr₀.₆La₀.₄O₁.₈ and Si₃Ge(001), with two interfaces", "formula": "La16Zr24Ge24O88Si64", "method": "A stack is periodic, with two abrupt interfaces on Si₃Ge(001), and has no native oxide, interlayer, hydrogen or fixed charge. The insulator has just enough extra anions to take the electrons of the faces' cut bonds. The channel is an unstrained, ordered cell of eight atoms, and not a random alloy. The insulator was melted and quenched between the faces by the learned potential PET-MAD, with every mass set to 25 u, under restraints that keep the channel whole, its back bonds free of anions, the anions apart and the film unpolarised. Then r²SCAN relaxed it for up to about eight steps at one k-point, with the channel's inner planes held, and lined up the two sides by the potentials at their atoms. The insulator's edges are medians over 6 cells of the glass alone, which PET-MAD quenched and r²SCAN relaxed. They are from PBE0 with 1/ε∞ of exact exchange, in one snapshot of PET-MAD's zero-point and 300 K vibrations. The channel's edges are HSE06's at r²SCAN's lattice, with the valence edge raised as spin–orbit coupling raises r²SCAN's. The code is our DFT code, but for the channel's lattice and spin–orbit shift and the glass's ε∞, which are VASP's.", "check_against_measurements": {"summary": "This method failed its check, against internal photoemission from one group on 12 channels and photoemission from seven groups on silicon. Between channels, a change in the insulator's conduction edge over the channel's valence edge was 0.68 eV off (root mean square), where 0.5 was allowed and predicting no change gives 0.70. A change of insulator was 0.69 eV off for electrons, against 0.64, and 0.87 for holes, against 0.92. Without silica, both were about twice as far off as predicting no change. Against internal photoemission, the conduction edges of insulators other than silica lay 0.5 eV too low on silicon, on average, and 0.5 eV too high on germanium. Barriers for holes were 0.7 eV too high on average, and Al₂O₃'s and HfO₂'s on silicon 0.9 to 2.3 eV too high. Nine of the alloy channels weren't compared, SiGe among them. The channel's gap, which the barrier for electrons subtracts, is unchecked, as are the density, the permittivity and the bonds.", "properties": {}}, "caveats": ["The potential feels no long-range field, and it sets where the ions near the interface end up, and so the interface's dipole. Melting eight pairs again in r²SCAN moved their mean barriers by up to 0.7 eV, and the standard errors leave that out.", "A stack has a gap if r²SCAN gives it over 0.3 eV at its one k-point. The others are averaged in, and the mean is unsound if they are the majority.", "By our own rule, a cell is partly crystallised if its cations' strongest Bragg peak is over half a perfect crystal's. Glassy ones have 0.15 to 0.4 of it, and some lie between.", "The hybrid's gaps of these glasses can miss those of real films by about 2 eV either way. Silica's is 9.9 eV against a measured 8.9 (Afanas'ev and Stesmans, 2000)."], "against_photoemission": "This very pair wasn't compared. In the check's ZrO₂ on Si, the insulator's conduction edge over the channel's valence edge is 0.57 eV below the median of 3 series of measurements (whose values span 1.0 eV), and the barrier for holes is 0.30 eV above the median of 3 series of measurements (whose values span 0.6 eV). This design may miss by another amount.", "this_stack": {"electron_barrier_ev": null, "hole_barrier_ev": null, "r2scan_gap_at_one_k_point_ev": 0.958}, "mean_of_all_stacks": {"electron_barrier_ev": null, "hole_barrier_ev": null, "percent_with_a_gap": 100.0}, "partly_crystallised": false, "strongest_bragg_peak_of_the_cations": 0.249, "mean_atom_of_the_channel_faces": {"bonds_to_insulator_anions": 2.0, "bonds_to_insulator_cations": 0.0, "bonds_along_the_face": 0.0, "share_with_under_four_bonds": 0.0}, "largest_force_left_ev_angstrom": 0.086, "quench_ps": 13.8, "structure_from_learned_potential": {"lattice_angstrom": [[10.99, 0.0, 0.0], [0.0, 10.99, 0.0], [0.0, 0.0, 31.512]], "sites_fractional": [["Si", 0.9965, 0.957, 0.4355], ["Si", 0.2788, 0.2741, 0.4358], ["Si", 0.0341, 0.5147, 0.4373], ["Si", 0.2378, 0.7206, 0.4377], ["Si", 0.522, 0.0222, 0.4431], ["Si", 0.7471, 0.21, 0.4417], ["Si", 0.4761, 0.4839, 0.4329], ["Si", 0.7788, 0.7632, 0.4458], ["Ge", 0.1293, 0.3709, 0.3919], ["Si", 0.3846, 0.125, 0.3957], ["Ge", 0.132, 0.857, 0.3908], ["Si", 0.3736, 0.6224, 0.3902], ["Ge", 0.6324, 0.3647, 0.3985], ["Si", 0.886, 0.1118, 0.3957], ["Ge", 0.6259, 0.8668, 0.4008], ["Si", 0.8789, 0.622, 0.3984], ["Si", 0.9982, 0.245, 0.3502], ["Ge", 0.2532, 0.0014, 0.3506], ["Si", 0.9952, 0.7424, 0.3489], ["Ge", 0.2499, 0.4999, 0.3465], ["Si", 0.5033, 0.2497, 0.3502], ["Ge", 0.749, 0.9958, 0.3512], ["Si", 0.5019, 0.751, 0.3508], ["Ge", 0.7516, 0.4988, 0.3523], ["Si", 0.1236, 0.1264, 0.3052], ["Si", 0.3764, 0.3736, 0.3052], ["Si", 0.1236, 0.6264, 0.3052], ["Si", 0.3764, 0.8736, 0.3052], ["Si", 0.6236, 0.1264, 0.3052], ["Si", 0.8764, 0.3736, 0.3052], ["Si", 0.6236, 0.6264, 0.3052], ["Si", 0.8764, 0.8736, 0.3052], ["Si", 0.9986, 0.0014, 0.2625], ["Si", 0.2514, 0.2486, 0.2625], ["Si", 0.9986, 0.5014, 0.2625], ["Si", 0.2514, 0.7486, 0.2625], ["Si", 0.4986, 0.0014, 0.2625], ["Si", 0.7514, 0.2486, 0.2625], ["Si", 0.4986, 0.5014, 0.2625], ["Si", 0.7514, 0.7486, 0.2625], ["Ge", 0.1236, 0.3736, 0.2189], ["Si", 0.3764, 0.1264, 0.2189], ["Ge", 0.1236, 0.8736, 0.2189], ["Si", 0.3764, 0.6264, 0.2189], ["Ge", 0.6236, 0.3736, 0.2189], ["Si", 0.8764, 0.1264, 0.2189], ["Ge", 0.6236, 0.8736, 0.2189], ["Si", 0.8764, 0.6264, 0.2189], ["Si", 0.9986, 0.2486, 0.1744], ["Ge", 0.2514, 0.0014, 0.1744], ["Si", 0.9986, 0.7486, 0.1744], ["Ge", 0.2514, 0.5014, 0.1744], ["Si", 0.4986, 0.2486, 0.1744], ["Ge", 0.7514, 0.0014, 0.1744], ["Si", 0.4986, 0.7486, 0.1744], ["Ge", 0.7514, 0.5014, 0.1744], ["Si", 0.1236, 0.1264, 0.1308], ["Si", 0.3764, 0.3736, 0.1308], ["Si", 0.1236, 0.6264, 0.1308], ["Si", 0.3764, 0.8736, 0.1308], ["Si", 0.6236, 0.1264, 0.1308], ["Si", 0.8764, 0.3736, 0.1308], ["Si", 0.6236, 0.6264, 0.1308], ["Si", 0.8764, 0.8736, 0.1308], ["Si", 0.9976, 0.003, 0.0867], ["Si", 0.2463, 0.2545, 0.0881], ["Si", 0.9957, 0.5054, 0.0852], ["Si", 0.2424, 0.7575, 0.0881], ["Si", 0.4989, 0.9988, 0.09], ["Si", 0.7497, 0.2534, 0.0913], ["Si", 0.4966, 0.5033, 0.0876], ["Si", 0.7517, 0.7464, 0.0866], ["Ge", 0.1189, 0.3721, 0.041], ["Si", 0.3776, 0.1301, 0.0498], ["Ge", 0.1158, 0.8779, 0.0394], ["Si", 0.3692, 0.6341, 0.047], ["Ge", 0.6249, 0.3713, 0.0471], ["Si", 0.8731, 0.1377, 0.0476], ["Ge", 0.6158, 0.866, 0.0457], ["Si", 0.8736, 0.6328, 0.0384], ["Si", 0.9711, 0.2668, 0.9985], ["Ge", 0.2678, 0.0055, 0.0014], ["Si", 0.012, 0.7401, 0.9917], ["Ge", 0.235, 0.5272, 0.0001], ["Si", 0.5196, 0.2252, 0.0068], ["Ge", 0.7269, 0.0227, 0.0096], ["Si", 0.4662, 0.7699, 0.0016], ["Ge", 0.7529, 0.4826, 0.9981], ["O", 0.7687, 0.2468, 0.7328], ["O", 0.3384, 0.0106, 0.6835], ["O", 0.6719, 0.5051, 0.9512], ["Zr", 0.6338, 0.1169, 0.7369], ["O", 0.2632, 0.3294, 0.7926], ["O", 0.4386, 0.9447, 0.8417], ["O", 0.8597, 0.8513, 0.8429], ["O", 0.0229, 0.1322, 0.5386], ["O", 0.4439, 0.4136, 0.6374], ["O", 0.2089, 0.9559, 0.7855], ["O", 0.1675, 0.1158, 0.8614], ["O", 0.8738, 0.3708, 0.9799], ["La", 0.8507, 0.3941, 0.7857], ["O", 0.9442, 0.3271, 0.5641], ["O", 0.3824, 0.8892, 0.9881], ["O", 0.7372, 0.7213, 0.4934], ["O", 0.467, 0.3247, 0.5577], ["O", 0.1083, 0.6265, 0.9829], ["Zr", 0.7356, 0.9761, 0.6286], ["O", 0.7034, 0.0881, 0.8013], ["O", 0.013, 0.4382, 0.4814], ["La", 0.6099, 0.4671, 0.5282], ["O", 0.6452, 0.6699, 0.701], ["O", 0.8948, 0.0613, 0.8839], ["O", 0.346, 0.2754, 0.891], ["O", 0.0065, 0.3103, 0.7362], ["O", 0.0689, 0.7709, 0.6694], ["Zr", 0.0245, 0.4435, 0.6924], ["Zr", 0.0757, 0.7274, 0.6084], ["Zr", 0.1893, 0.213, 0.9117], ["O", 0.4689, 0.1727, 0.7565], ["O", 0.7016, 0.3928, 0.6381], ["O", 0.7174, 0.2718, 0.9113], ["O", 0.3763, 0.1753, 0.6171], ["Zr", 0.5239, 0.7961, 0.7126], ["La", 0.2955, 0.7939, 0.8211], ["O", 0.8663, 0.2753, 0.8469], ["La", 0.3722, 0.1425, 0.5366], ["O", 0.7631, 0.5675, 0.5708], ["O", 0.084, 0.102, 0.6776], ["La", 0.6351, 0.4473, 0.7038], ["O", 0.1214, 0.5375, 0.7395], ["O", 0.807, 0.9669, 0.9668], ["Zr", 0.0101, 0.9278, 0.5352], ["O", 0.0139, 0.5244, 0.8218], ["La", 0.4466, 0.7906, 0.5292], ["O", 0.7077, 0.2934, 0.5674], ["O", 0.5337, 0.4776, 0.8814], ["Zr", 0.9307, 0.7002, 0.8139], ["O", 0.623, 0.8273, 0.5703], ["La", 0.6399, 0.8656, 0.8156], ["O", 0.5434, 0.1764, 0.8666], ["O", 0.9593, 0.5641, 0.6344], ["Zr", 0.5299, 0.3124, 0.9086], ["Zr", 0.7049, 0.5946, 0.8927], ["O", 0.2032, 0.3408, 0.5626], ["Zr", 0.7769, 0.7519, 0.558], ["O", 0.8658, 0.1097, 0.6099], ["Zr", 0.2892, 0.5694, 0.7107], ["O", 0.8131, 0.2369, 0.4872], ["O", 0.606, 0.9355, 0.7441], ["Zr", 0.4032, 0.6186, 0.9053], ["O", 0.6322, 0.1202, 0.4547], ["O", 0.3133, 0.7732, 0.8982], ["O", 0.2186, 0.6199, 0.6004], ["La", 0.3621, 0.1494, 0.8215], ["O", 0.7444, 0.7446, 0.918], ["O", 0.2204, 0.2283, 0.4819], ["Zr", 0.7298, 0.1367, 0.8625], ["La", 0.8606, 0.7193, 0.6925], ["O", 0.8802, 0.5116, 0.9011], ["La", 0.0183, 0.0064, 0.8208], ["O", 0.9725, 0.7489, 0.5514], ["O", 0.0767, 0.9764, 0.4783], ["O", 0.8288, 0.8175, 0.6219], ["O", 0.5385, 0.703, 0.8675], ["O", 0.1036, 0.9145, 0.5894], ["Zr", 0.3339, 0.4697, 0.5911], ["O", 0.8624, 0.5158, 0.7163], ["O", 0.2958, 0.7718, 0.4805], ["Zr", 0.4361, 0.0017, 0.6299], ["O", 0.5563, 0.2175, 0.6799], ["La", 0.1585, 0.9285, 0.7127], ["O", 0.5738, 0.9025, 0.658], ["O", 0.5986, 0.0869, 0.6016], ["O", 0.8322, 0.9682, 0.5426], ["O", 0.9535, 0.3133, 0.6521], ["O", 0.0196, 0.2121, 0.9538], ["Zr", 0.0794, 0.308, 0.5177], ["La", 0.0942, 0.5966, 0.9006], ["Zr", 0.1861, 0.4845, 0.8013], ["O", 0.2912, 0.525, 0.947], ["O", 0.1338, 0.6186, 0.4503], ["O", 0.4244, 0.4589, 0.7256], ["O", 0.3699, 0.9505, 0.5741], ["La", 0.5022, 0.542, 0.8033], ["O", 0.2614, 0.075, 0.9509], ["La", 0.0784, 0.1732, 0.6131], ["O", 0.4479, 0.5742, 0.5601], ["Zr", 0.5642, 0.2726, 0.6145], ["O", 0.8859, 0.8671, 0.454], ["O", 0.5061, 0.7403, 0.776], ["Zr", 0.8433, 0.897, 0.9108], ["Zr", 0.8284, 0.1635, 0.5486], ["O", 0.7757, 0.0392, 0.6872], ["O", 0.497, 0.7138, 0.9555], ["O", 0.9843, 0.786, 0.9437], ["Zr", 0.8511, 0.4329, 0.606], ["O", 0.4631, 0.3007, 0.968], ["O", 0.3808, 0.3767, 0.4519], ["Zr", 0.9043, 0.334, 0.9064], ["O", 0.0874, 0.371, 0.8982], ["O", 0.6725, 0.9675, 0.8867], ["La", 0.354, 0.2523, 0.6982], ["O", 0.351, 0.7373, 0.6978], ["O", 0.9783, 0.0465, 0.7512], ["La", 0.4721, 0.9195, 0.9121], ["O", 0.9383, 0.7731, 0.7581], ["O", 0.5267, 0.5619, 0.4724], ["O", 0.7633, 0.6165, 0.829], ["O", 0.6481, 0.4308, 0.7765], ["O", 0.606, 0.1168, 0.9868], ["O", 0.2795, 0.5578, 0.8563], ["O", 0.2077, 0.435, 0.6709], ["Zr", 0.9225, 0.159, 0.7076], ["O", 0.3035, 0.6092, 0.7764], ["O", 0.4626, 0.9945, 0.4897], ["O", 0.0859, 0.7568, 0.8441]]}, "structure_after_r2scan": {"lattice_angstrom": [[10.99, 0.0, 0.0], [0.0, 10.99, 0.0], [0.0, 0.0, 31.512]], "sites_fractional": [["Si", 0.9936, 0.9631, 0.4323], ["Si", 0.2788, 0.2778, 0.4338], ["Si", 0.0352, 0.5203, 0.4346], ["Si", 0.2414, 0.7227, 0.4341], ["Si", 0.5165, 0.0263, 0.4418], ["Si", 0.7426, 0.2136, 0.4384], ["Si", 0.4819, 0.4814, 0.429], ["Si", 0.7794, 0.766, 0.4433], ["Ge", 0.1276, 0.3726, 0.3908], ["Si", 0.381, 0.1262, 0.3945], ["Ge", 0.1319, 0.8604, 0.3897], ["Si", 0.3767, 0.6218, 0.3887], ["Ge", 0.6337, 0.3634, 0.395], ["Si", 0.8843, 0.1163, 0.3943], ["Ge", 0.6214, 0.8674, 0.4013], ["Si", 0.879, 0.6248, 0.397], ["Si", 0.998, 0.2462, 0.3491], ["Ge", 0.2531, 0.0024, 0.3492], ["Si", 0.9965, 0.744, 0.348], ["Ge", 0.2505, 0.5003, 0.3457], ["Si", 0.5018, 0.2483, 0.3488], ["Ge", 0.7474, 0.9955, 0.351], ["Si", 0.5024, 0.7518, 0.3498], ["Ge", 0.7532, 0.5006, 0.3507], ["Si", 0.1236, 0.1264, 0.3052], ["Si", 0.3764, 0.3736, 0.3052], ["Si", 0.1236, 0.6264, 0.3052], ["Si", 0.3764, 0.8736, 0.3052], ["Si", 0.6236, 0.1264, 0.3052], ["Si", 0.8764, 0.3736, 0.3052], ["Si", 0.6236, 0.6264, 0.3052], ["Si", 0.8764, 0.8736, 0.3052], ["Si", 0.9986, 0.0014, 0.2625], ["Si", 0.2514, 0.2486, 0.2625], ["Si", 0.9986, 0.5014, 0.2625], ["Si", 0.2514, 0.7486, 0.2625], ["Si", 0.4986, 0.0014, 0.2625], ["Si", 0.7514, 0.2486, 0.2625], ["Si", 0.4986, 0.5014, 0.2625], ["Si", 0.7514, 0.7486, 0.2625], ["Ge", 0.1236, 0.3736, 0.2189], ["Si", 0.3764, 0.1264, 0.2189], ["Ge", 0.1236, 0.8736, 0.2189], ["Si", 0.3764, 0.6264, 0.2189], ["Ge", 0.6236, 0.3736, 0.2189], ["Si", 0.8764, 0.1264, 0.2189], ["Ge", 0.6236, 0.8736, 0.2189], ["Si", 0.8764, 0.6264, 0.2189], ["Si", 0.9986, 0.2486, 0.1744], ["Ge", 0.2514, 0.0014, 0.1744], ["Si", 0.9986, 0.7486, 0.1744], ["Ge", 0.2514, 0.5014, 0.1744], ["Si", 0.4986, 0.2486, 0.1744], ["Ge", 0.7514, 0.0014, 0.1744], ["Si", 0.4986, 0.7486, 0.1744], ["Ge", 0.7514, 0.5014, 0.1744], ["Si", 0.1236, 0.1264, 0.1308], ["Si", 0.3764, 0.3736, 0.1308], ["Si", 0.1236, 0.6264, 0.1308], ["Si", 0.3764, 0.8736, 0.1308], ["Si", 0.6236, 0.1264, 0.1308], ["Si", 0.8764, 0.3736, 0.1308], ["Si", 0.6236, 0.6264, 0.1308], ["Si", 0.8764, 0.8736, 0.1308], ["Si", 0.998, 0.003, 0.0864], ["Si", 0.2471, 0.2533, 0.0878], ["Si", 0.9975, 0.5043, 0.0853], ["Si", 0.241, 0.7579, 0.0877], ["Si", 0.4991, 0.9978, 0.0894], ["Si", 0.7488, 0.2547, 0.0909], ["Si", 0.4965, 0.5028, 0.0875], ["Si", 0.7506, 0.7477, 0.0868], ["Ge", 0.1201, 0.3713, 0.04], ["Si", 0.3778, 0.129, 0.0489], ["Ge", 0.1157, 0.879, 0.0379], ["Si", 0.3665, 0.6322, 0.0468], ["Ge", 0.6224, 0.3715, 0.0459], ["Si", 0.8727, 0.1375, 0.0473], ["Ge", 0.6152, 0.8645, 0.044], ["Si", 0.875, 0.6334, 0.0395], ["Si", 0.9691, 0.2681, 0.9982], ["Ge", 0.2695, 0.0039, 0.0006], ["Si", 0.0094, 0.7388, 0.9915], ["Ge", 0.231, 0.5284, 0.9993], ["Si", 0.5182, 0.2245, 0.0053], ["Ge", 0.726, 0.0247, 0.0093], ["Si", 0.461, 0.7675, 0.0013], ["Ge", 0.7559, 0.4859, 0.9998], ["O", 0.7795, 0.2611, 0.732], ["O", 0.3428, 0.0409, 0.6848], ["O", 0.6834, 0.517, 0.9517], ["Zr", 0.6443, 0.1321, 0.7366], ["O", 0.2724, 0.3356, 0.7851], ["O", 0.4463, 0.948, 0.8425], ["O", 0.8613, 0.8509, 0.8441], ["O", 0.022, 0.1492, 0.5357], ["O", 0.4605, 0.4427, 0.6347], ["O", 0.2206, 0.9614, 0.7851], ["O", 0.1654, 0.1205, 0.8599], ["O", 0.874, 0.3753, 0.9802], ["La", 0.8573, 0.4033, 0.7847], ["O", 0.9463, 0.3453, 0.5608], ["O", 0.3842, 0.8887, 0.9845], ["O", 0.7476, 0.7224, 0.4914], ["O", 0.4718, 0.3443, 0.5569], ["O", 0.1065, 0.6276, 0.9803], ["Zr", 0.7415, 0.003, 0.6299], ["O", 0.7207, 0.0949, 0.7985], ["O", 0.0106, 0.447, 0.479], ["La", 0.6102, 0.4967, 0.5289], ["O", 0.6521, 0.6889, 0.6943], ["O", 0.9007, 0.0645, 0.8812], ["O", 0.3475, 0.2699, 0.8895], ["O", 0.0177, 0.3304, 0.7342], ["O", 0.0698, 0.7973, 0.6676], ["Zr", 0.0327, 0.4643, 0.6896], ["Zr", 0.0766, 0.7485, 0.6064], ["Zr", 0.1863, 0.2144, 0.9111], ["O", 0.4795, 0.1817, 0.7574], ["O", 0.7153, 0.4026, 0.6382], ["O", 0.7174, 0.275, 0.9111], ["O", 0.3804, 0.2052, 0.618], ["Zr", 0.5321, 0.8121, 0.7101], ["La", 0.3024, 0.798, 0.8218], ["O", 0.8672, 0.2897, 0.8473], ["La", 0.3791, 0.1661, 0.5359], ["O", 0.7707, 0.5874, 0.5711], ["O", 0.0889, 0.1146, 0.6757], ["La", 0.6444, 0.4696, 0.7016], ["O", 0.1323, 0.5545, 0.7369], ["O", 0.804, 0.9774, 0.9645], ["Zr", 0.0061, 0.9481, 0.5331], ["O", 0.0206, 0.5301, 0.8188], ["La", 0.42, 0.8072, 0.5339], ["O", 0.7116, 0.3194, 0.5654], ["O", 0.5385, 0.4818, 0.882], ["Zr", 0.9304, 0.7032, 0.8134], ["O", 0.6105, 0.8221, 0.5623], ["La", 0.6486, 0.8766, 0.8125], ["O", 0.5532, 0.1987, 0.8571], ["O", 0.9665, 0.585, 0.633], ["Zr", 0.5305, 0.3116, 0.9059], ["Zr", 0.7033, 0.6054, 0.8941], ["O", 0.2072, 0.3551, 0.5617], ["Zr", 0.7755, 0.7699, 0.5559], ["O", 0.8671, 0.1299, 0.6074], ["Zr", 0.2995, 0.5884, 0.7095], ["O", 0.8032, 0.2452, 0.4843], ["O", 0.6135, 0.949, 0.7421], ["Zr", 0.3984, 0.6105, 0.905], ["O", 0.6284, 0.1234, 0.4505], ["O", 0.3107, 0.7644, 0.8978], ["O", 0.2208, 0.6464, 0.5969], ["La", 0.3628, 0.1499, 0.8209], ["O", 0.7209, 0.7663, 0.9163], ["O", 0.2227, 0.2375, 0.4809], ["Zr", 0.7372, 0.1486, 0.8598], ["La", 0.8661, 0.7385, 0.6905], ["O", 0.8835, 0.5251, 0.9008], ["La", 0.0238, 0.0016, 0.8202], ["O", 0.9735, 0.7693, 0.55], ["O", 0.0717, 0.9866, 0.4753], ["O", 0.8218, 0.8408, 0.6192], ["O", 0.5331, 0.7055, 0.8666], ["O", 0.1028, 0.9374, 0.587], ["Zr", 0.3328, 0.4866, 0.592], ["O", 0.8717, 0.5344, 0.7144], ["O", 0.3006, 0.7783, 0.476], ["Zr", 0.4398, 0.0333, 0.6311], ["O", 0.5627, 0.2327, 0.6796], ["La", 0.1701, 0.945, 0.712], ["O", 0.5759, 0.9261, 0.6565], ["O", 0.6026, 0.1098, 0.6006], ["O", 0.8282, 0.9876, 0.5397], ["O", 0.9679, 0.3335, 0.6492], ["O", 0.0134, 0.2174, 0.9524], ["Zr", 0.0842, 0.3229, 0.5162], ["La", 0.096, 0.6001, 0.8988], ["Zr", 0.1931, 0.4892, 0.7979], ["O", 0.2851, 0.5183, 0.9458], ["O", 0.1365, 0.6225, 0.4474], ["O", 0.4348, 0.4767, 0.7232], ["O", 0.368, 0.9816, 0.5761], ["La", 0.5118, 0.5496, 0.8029], ["O", 0.2466, 0.0808, 0.9522], ["La", 0.0836, 0.1835, 0.6108], ["O", 0.4352, 0.591, 0.5567], ["Zr", 0.5697, 0.2965, 0.6138], ["O", 0.8818, 0.8748, 0.4496], ["O", 0.5226, 0.7451, 0.7725], ["Zr", 0.8443, 0.9054, 0.91], ["Zr", 0.8275, 0.1855, 0.5461], ["O", 0.7889, 0.0544, 0.6879], ["O", 0.4913, 0.7013, 0.9562], ["O", 0.9744, 0.7851, 0.9438], ["Zr", 0.8579, 0.45, 0.6041], ["O", 0.4641, 0.2978, 0.9655], ["O", 0.3824, 0.3796, 0.4481], ["Zr", 0.9033, 0.3459, 0.9076], ["O", 0.086, 0.3755, 0.8979], ["O", 0.6777, 0.9828, 0.8831], ["La", 0.3628, 0.2697, 0.7024], ["O", 0.3551, 0.7603, 0.6975], ["O", 0.9941, 0.0634, 0.7513], ["La", 0.4988, 0.8962, 0.9112], ["O", 0.925, 0.7858, 0.7594], ["O", 0.5419, 0.5577, 0.4669], ["O", 0.764, 0.6212, 0.8302], ["O", 0.6569, 0.4445, 0.7739], ["O", 0.6051, 0.1163, 0.9858], ["O", 0.2811, 0.5528, 0.8543], ["O", 0.22, 0.4629, 0.6667], ["Zr", 0.9369, 0.1761, 0.7084], ["O", 0.3127, 0.618, 0.7759], ["O", 0.4569, 0.0071, 0.4888], ["O", 0.0881, 0.7646, 0.8413]]}, "definitions": "The barrier for holes is the channel's valence edge less the insulator's, and that for electrons is the insulator's conduction edge less the channel's. By our own rule, the glass's valence edge passes over one filled level for every 20 anions, which in oxides usually puts it 0.2 to 0.7 eV under the highest, and with nitrogen can put it further. Its conduction edge passes over up to as many empty levels that are spread over fewer than ten atoms.", "notes_on_the_results": {"why_null": "On silicon, melts by this potential put the conduction edges of Al₂O₃, AlN and ZrO₂ 0.9 to 1.7 eV below those from internal photoemission. Si₃Ge wasn't compared, but its faces are mostly silicon, so its barriers are left null too where the cations are mostly Al or mostly Zr."}, "run_times": ["r²SCAN and HSE06 on the channel's crystal in our DFT code (8 atoms): 120 s on 16 vCPUs (Intel Xeon).", "melt, quench and vibrations of the glass with PET-MAD, 6 runs (98 atoms): 708 to 824 s each on 4 vCPUs (Intel Xeon).", "r²SCAN relaxation of the glass in our DFT code, 6 runs (98 atoms): 171 to 575 s each on 16 vCPUs (AMD EPYC, Intel Xeon).", "levels of the glass in our DFT code, once with HSE06 and twice with dielectric-dependent PBE0, 6 runs (98 atoms): 228 to 655 s each on 16 vCPUs (AMD EPYC, Intel Xeon).", "melt and quench of the insulator on the channel with PET-MAD, 10 runs (216 atoms): 676 to 1,160 s each on 16 vCPUs (AMD EPYC, Intel Xeon).", "r²SCAN relaxation of the stack in our DFT code, 10 runs (216 atoms): 149 to 598 s each on 16 vCPUs (AMD EPYC, Intel Xeon)."]}